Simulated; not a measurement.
{"material": "amorphous Mo₅₅B₁₇Ni₁₇Co₁₁", "nominal_atomic_percent": {"B": 17.0, "Co": 11.0, "Mo": 55.0, "Ni": 17.0}, "how_its_cells_were_made": "The learned potential PET-OMat-S 1.0 cooled 6 melts of about 100 atoms (starting temperature 3700 to 4100 K) at 100 to 110 K/ps, with its pressure corrected to DFT's, to 45% of their starting temperature, and then to 300 K in a few ps. VASP, in r²SCAN at one k-point, with collinear spin from a ferromagnetic start, then relaxed each glass's atoms and volume at 0 K. So fast a quench leaves more disorder than a real glass has, and the composition may really crystallise or unmix.", "cell": "Number 1 of 6. One cell's values scatter about the glass's.", "atoms_in_the_cell": {"B": 17, "Co": 11, "Mo": 55, "Ni": 17}, "structure": {"method": "A learned potential's quench, relaxed in r²SCAN by VASP.", "cubic_cell_side_angstrom": 10.826, "positions_angstrom": {"B": [[6.01, 0.19, 9.96], [0.25, 2.93, 3.92], [9.55, 10.32, 1.31], [9.69, 0.96, 7.74], [2.48, 10.42, 0.05], [9.99, 5.87, 5.58], [10.5, 7.53, 3.25], [5.06, 4.79, 3.85], [7.9, 5.37, 8.25], [4.09, 8.64, 2.11], [9.16, 1.21, 0.27], [5.31, 8.36, 5.02], [6.34, 6.06, 7.86], [10.8, 7.11, 6.53], [6.44, 9.86, 5.65], [1.15, 8.59, 6.63], [1.04, 9.9, 5.25]], "Co": [[2.42, 5.02, 1.81], [7.36, 8.31, 4.91], [1.14, 7.64, 4.72], [8.04, 4.66, 6.28], [4.55, 10.15, 5.73], [0.94, 3.12, 1.99], [10.26, 6.67, 1.41], [8.87, 8.35, 0.09], [6.94, 4.63, 3.08], [0.01, 10.18, 7.11], [6.05, 3.35, 4.99]], "Mo": [[4.06, 5.67, 7.93], [10.26, 5.33, 7.85], [1.7, 4.24, 8.28], [1.59, 9.44, 9.03], [0.53, 8.87, 0.45], [10.38, 1.09, 5.38], [5.86, 8.28, 7.31], [8.23, 10.2, 6.89], [3.46, 7.44, 6.06], [3.46, 4.58, 10.44], [7.36, 9.43, 9.17], [3.68, 2.66, 8.24], [1.72, 2.62, 5.96], [5.09, 4.34, 1.55], [9.82, 8.7, 5.28], [6.11, 8.5, 0.73], [1.48, 5.37, 5.79], [7.75, 1.37, 9.2], [2.48, 0.12, 6.68], [0.66, 0.72, 0.73], [1.13, 1.25, 8.45], [5.79, 9.81, 3.28], [9.78, 10.51, 9.59], [9.72, 1.67, 2.4], [1.86, 6.67, 10.22], [3.23, 3.43, 3.52], [5.56, 0.57, 7.72], [5.01, 6.98, 9.84], [8.32, 10.72, 3.84], [6.04, 3.6, 7.54], [6.4, 4.74, 9.91], [8.45, 8.49, 2.54], [8.66, 6.16, 3.84], [9.25, 5.58, 10.24], [7.45, 6.2, 1.1], [0.13, 9.76, 3.08], [0.4, 5.33, 3.46], [5.33, 2.23, 10.38], [10.3, 2.81, 10.16], [5.83, 7.1, 3.11], [10.06, 8.08, 8.52], [3.03, 9.1, 4.16], [4.7, 10.74, 0.96], [5.93, 6.06, 5.52], [3.27, 1.97, 1.38], [7.41, 0.1, 0.95], [3.82, 4.33, 5.85], [8.36, 2.92, 4.04], [7.77, 3.06, 0.71], [6.17, 1.96, 2.54], [4.1, 0.91, 3.73], [8.08, 2.13, 6.53], [1.89, 7.49, 2.21], [8.36, 7.09, 6.81], [1.52, 1.03, 3.61]], "Ni": [[3.46, 6.14, 3.83], [1.53, 6.95, 7.8], [3.43, 8.18, 8.34], [7.47, 7.06, 9.31], [3.42, 0.57, 9.46], [10.35, 2.82, 7.51], [2.49, 10.13, 1.98], [0.7, 4.73, 0.21], [4.11, 6.67, 1.34], [8.44, 3.6, 8.69], [4.84, 9.55, 9.43], [6.42, 0.93, 5.12], [10.19, 3.87, 5.43], [4.35, 1.87, 5.96], [1.95, 2.62, 10.31], [3.29, 8.6, 0.2], [9.47, 4.38, 1.85]]}}, "density": {"method": "The volume that VASP's r²SCAN gave after the learned potential's quench.", "known_error": "Against 31 measured amorphous metals it was 3% high on average, and its root-mean-square error in a change was 9%.", "g_per_cm3": 9.3}}